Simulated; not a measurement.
{"formula": "NiRh3In4", "space_group": "I4/mmm", "property": "relaxed structure and formation energy", "method": {"name": "r²SCAN", "program": "dft", "known_error": "On alloys and other crystals with few anions or none in our tests, it missed measured formation enthalpies by 0.05 eV per atom and volumes by 1.5% on average. Its competing phases and elements may have used any of our builds. Put on one zero, their energies agreed within 0.13 meV per atom in nine of ten, but about one magnetic run in fifty ended in another state."}, "notes": ["A learned potential took the relaxation's first steps, and DFT finished it. No distortion of lower symmetry was looked for, except any that an order of spins or orbitals brings, so the crystal may be unstable against one.", "The hull is built from a list of measured and predicted phases of these elements, in the same method. Most of those were relaxed by a learned potential and then loosely by DFT, which in a few left the potential's cell as it was.", "In our tests the cohesive energies of 22 transition metals missed by 0.4 eV per atom on average, and a compound carries its elements' errors in proportion.", "The states at the Fermi level are averaged over about 0.1 eV.", "A label such as Rh1 counts that element's sites, in the structure's order.", "The formation energy is relative to ferromagnetic fcc Ni, fcc Rh and tetragonal In.", "Our list of phases has no other structure of this formula, so none was compared."], "caution": "Some of these results are doubtful; see the notes after them.", "values": {"formation_energy_eV_per_atom": -0.394, "energy_above_hull_meV_per_atom": 50, "cohesive_energy_eV_per_atom": 4.22, "band_gap_eV": 0.0, "states_at_fermi_level_per_eV_per_atom": 0.53, "unenhanced_sommerfeld_coefficient_mJ_per_K2_per_mol_of_atoms": 1.25, "density_g_per_cm3": 10.6, "volume_Å3_per_atom": 16.19, "magnetic_order": "none", "dimensions_of_bonding": 3, "is_polar": false, "nearest_neighbours_Å": {"Ni–In": 2.75, "Rh–In": 2.75}, "neighbours": {"Ni": "8 In at 2.75 Å and 6 Rh (2 at 3.08 and 4 at 3.23 Å)", "Rh1": "8 In at 2.75 Å, 2 Rh at 3.11 Å and 4 Ni at 3.23 Å", "Rh2": "8 In (4 at 2.77 and 4 at 2.78 Å), 1 Ni at 3.08 Å and 5 Rh (1 at 3.11 and 4 at 3.23 Å)", "In": "2 Ni at 2.75 Å, 6 Rh (2 at 2.75, 2 at 2.77 and 2 at 2.78 Å) and 6 In (1 at 3.05, 1 at 3.14 and 4 at 3.23 Å)"}, "lowest_mixture_of_other_formulas": [{"formula": "Rh5In6", "space_group": "P-3m1", "share_of_atoms": 0.825, "formation_energy_eV_per_atom": -0.512, "structure_is_from": "our own calculations"}, {"formula": "NiIn", "space_group": "P6/mmm", "share_of_atoms": 0.1, "formation_energy_eV_per_atom": -0.222, "structure_is_from": "the Materials Project"}, {"formula": "Ni", "share_of_atoms": 0.075}], "energy_above_that_mixture_meV_per_atom": 50}, "structure": {"cell": {"a": 4.574, "c": 12.386}, "sites": [["Ni", "2a", 0, 0, 0], ["Rh", "2b", 0, 0, 0.5], ["Rh", "4e", 0, 0, 0.2488], ["In", "8g", 0, 0.5, 0.1232]], "relaxed_in": "r²SCAN", "before_relaxation": {"source": "a calculated one from the Alexandria database", "space_group": "I4/mmm", "cell": {"a": 4.633, "c": 12.514}, "sites": [["Ni", "2a", 0, 0, 0], ["Rh", "2b", 0, 0, 0.5], ["Rh", "4e", 0, 0, 0.249], ["In", "8g", 0, 0.5, 0.1232]]}}, "notes_on_the_results": {"notes": ["In a separate calculation of its elastic constants at 0 K, a strain lowered the structure's energy, so it came out mechanically unstable. These values are for it undistorted.", "No lower state came from starting with parallel or opposed spins."]}, "run_times": {"relaxation_and_ground_state": ["The learned potential PET-OMat, first guess at the structure, which DFT may not use (8 atoms): 9 s on 4 vCPUs (AMD EPYC).", "r²SCAN single point, 10 runs: from 6 s (8 atoms, 243 k-points, light settings) to 39 s (16 atoms, 128 k-points, spin-polarised, light settings) on 4 vCPUs (AMD EPYC), summing to 2.5 min.", "r²SCAN single point, 2 runs (16 atoms, 128 k-points, spin-polarised, light settings): 15 to 16 s each on 16 vCPUs (AMD EPYC).", "r²SCAN relaxation (8 atoms, 256 k-points, 6 steps): 15 s on 4 vCPUs (AMD EPYC).", "r²SCAN relaxation (8 atoms, 800 k-points, 4 steps): 11 s on 16 vCPUs (AMD EPYC).", "r²SCAN single point with band energies (8 atoms, 400 k-points, bands at 153 k-points): 20 s on 4 vCPUs (AMD EPYC).", "Together these used 24 vCPU-minutes."]}}